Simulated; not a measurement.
{"series": "Ions by the loss of H from SiH(NEt2)ₙ, in the gas", "what_changes": "the number of NEt2 ligands, n", "about": "These values are gathered from the members' own records, and the series may have further members that aren't given here. A pair of members is compared in the methods that have both. The methods disagree on it if two put it in opposite orders, each by more than any stated margin, and it's otherwise too close to tell if one is within that margin. Signs are counted likewise. A percentage is null where the mean size is within the margin. Agreement between methods doesn't show that they're right.", "quantities": [{"quantity": "the threshold at 0 K of dissociative attachment, with the electron on what is lost, in eV", "methods_and_checks": ["A threshold is the least energy that an electron has to bring for the parts at rest, with no barrier or resonance calculated, and a negative one means that the step gives out energy. Single points in PySCF, in a triple-zeta basis with diffuse functions (quadruple zeta for CCSD(T)), on ωB97X-D3(BJ) structures, with a shared spin–orbit shift and, unless the value is vertical, zero-point energy. A member may never have been made. Each ion has the lowest form that any start reached. Other isomers weren't searched for, and may lie lower. Thresholds of attachment aren't checked against measurements."], "members": [{"member": "e⁻ + SiH → Si + H⁻", "ωB97M-V": 2.33, "PBE0-D3(BJ)": 2.39, "r²SCAN-D4": 2.32, "B2GP-PLYP-D3(BJ)": 2.48, "CCSD(T)": 2.33}, {"member": "e⁻ + SiH(NEt2) → Si(NEt2) + H⁻", "ωB97M-V": 2.51, "PBE0-D3(BJ)": 2.47, "r²SCAN-D4": 2.39, "B2GP-PLYP-D3(BJ)": 2.62, "CCSD(T)": 2.51}, {"member": "e⁻ + SiH(NEt2)2 → Si(NEt2)2 + H⁻", "ωB97M-V": 1.02, "PBE0-D3(BJ)": 1.38, "r²SCAN-D4": 1.41, "B2GP-PLYP-D3(BJ)": 1.37}], "agreement": {"margin": 0.05, "all methods": {"on_each_member's_sign": {"agree": 3, "disagree": 0}, "on_each_pair's_order": {"agree": 3, "disagree": 0}}, "PBE0-D3(BJ) against ωB97M-V": {"on_each_member's_sign": {"agree": 3, "disagree": 0}, "on_each_pair's_order": {"agree": 3, "disagree": 0}, "mean_difference": 0.127, "mean_absolute_difference_as_percent_of_the_mean_size": 7.8, "mean_absolute_difference_in_changes_between_members_as_percent_of_their_mean_size": 26.8}, "r²SCAN-D4 against ωB97M-V": {"on_each_member's_sign": {"agree": 3, "disagree": 0}, "on_each_pair's_order": {"agree": 3, "disagree": 0}, "mean_difference": 0.0867, "mean_absolute_difference_as_percent_of_the_mean_size": 8.9, "mean_absolute_difference_in_changes_between_members_as_percent_of_their_mean_size": 34.2}, "B2GP-PLYP-D3(BJ) against ωB97M-V": {"on_each_member's_sign": {"agree": 3, "disagree": 0}, "on_each_pair's_order": {"agree": 3, "disagree": 0}, "mean_difference": 0.203, "mean_absolute_difference_as_percent_of_the_mean_size": 10.4, "mean_absolute_difference_in_changes_between_members_as_percent_of_their_mean_size": 16.1}, "CCSD(T) against ωB97M-V": {"on_each_member's_sign": {"agree": 2, "disagree": 0}, "on_each_pair's_order": {"agree": 1, "disagree": 0}, "mean_difference": 0.0, "mean_absolute_difference_as_percent_of_the_mean_size": 0.0, "mean_absolute_difference_in_changes_between_members_as_percent_of_their_mean_size": 0.0}}}, {"quantity": "the threshold at 0 K of dissociative ionisation, in eV", "methods_and_checks": ["A threshold is the least energy that an electron has to bring for the parts at rest, with no barrier or resonance calculated, and a negative one means that the step gives out energy. Single points in PySCF, in a triple-zeta basis with diffuse functions (quadruple zeta for CCSD(T)), on ωB97X-D3(BJ) structures, with a shared spin–orbit shift and, unless the value is vertical, zero-point energy. A member may never have been made. Each ion has the lowest form that any start reached. Other isomers weren't searched for, and may lie lower. The check that follows covers only the members that are marked as within it. On 16 measured thresholds of dissociative ionisation (of halomethanes, three hydrides and three carbonyls), ωB97M-V is off by a mean of 0.25 eV (2.1%), which passes the limit of 3% that was set beforehand, as do its trends."], "members": [{"member": "e⁻ + SiH → Si⁺ + H + 2 e⁻", "ωB97M-V": 10.99, "PBE0-D3(BJ)": 11.17, "r²SCAN-D4": 11.3, "B2GP-PLYP-D3(BJ)": 10.99, "CCSD(T)": 11.16}, {"member": "e⁻ + SiH(NEt2) → Si(NEt2)⁺ + H + 2 e⁻", "ωB97M-V": 9.16, "PBE0-D3(BJ)": 9.18, "r²SCAN-D4": 9.26, "B2GP-PLYP-D3(BJ)": 9.18, "CCSD(T)": 9.34}, {"member": "e⁻ + SiH(NEt2)2 → Si(NEt2)2⁺ + H + 2 e⁻", "ωB97M-V": 8.97, "PBE0-D3(BJ)": 8.9, "r²SCAN-D4": 8.92, "B2GP-PLYP-D3(BJ)": 8.91}], "agreement": {"margin": 0.05, "all methods": {"on_each_member's_sign": {"agree": 3, "disagree": 0}, "on_each_pair's_order": {"agree": 3, "disagree": 0}}, "PBE0-D3(BJ) against ωB97M-V": {"on_each_member's_sign": {"agree": 3, "disagree": 0}, "on_each_pair's_order": {"agree": 3, "disagree": 0}, "mean_difference": 0.0433, "mean_absolute_difference_as_percent_of_the_mean_size": 0.9, "mean_absolute_difference_in_changes_between_members_as_percent_of_their_mean_size": 12.4}, "r²SCAN-D4 against ωB97M-V": {"on_each_member's_sign": {"agree": 3, "disagree": 0}, "on_each_pair's_order": {"agree": 3, "disagree": 0}, "mean_difference": 0.12, "mean_absolute_difference_as_percent_of_the_mean_size": 1.6, "mean_absolute_difference_in_changes_between_members_as_percent_of_their_mean_size": 17.8}, "B2GP-PLYP-D3(BJ) against ωB97M-V": {"on_each_member's_sign": {"agree": 3, "disagree": 0}, "on_each_pair's_order": {"agree": 3, "disagree": 0}, "mean_difference": -0.0133, "mean_absolute_difference_as_percent_of_the_mean_size": 0.3, "mean_absolute_difference_in_changes_between_members_as_percent_of_their_mean_size": 4.0}, "CCSD(T) against ωB97M-V": {"on_each_member's_sign": {"agree": 2, "disagree": 0}, "on_each_pair's_order": {"agree": 1, "disagree": 0}, "mean_difference": 0.175, "mean_absolute_difference_as_percent_of_the_mean_size": 1.7, "mean_absolute_difference_in_changes_between_members_as_percent_of_their_mean_size": 0.5}}}, {"quantity": "the threshold at 0 K of dissociative attachment, with the electron on what remains, in eV", "methods_and_checks": ["A threshold is the least energy that an electron has to bring for the parts at rest, with no barrier or resonance calculated, and a negative one means that the step gives out energy. Single points in PySCF, in a triple-zeta basis with diffuse functions (quadruple zeta for CCSD(T)), on ωB97X-D3(BJ) structures, with a shared spin–orbit shift and, unless the value is vertical, zero-point energy. A member may never have been made. Each ion has the lowest form that any start reached. Other isomers weren't searched for, and may lie lower. Thresholds of attachment aren't checked against measurements."], "members": [{"member": "e⁻ + SiH → Si⁻ + H", "ωB97M-V": 1.82, "PBE0-D3(BJ)": 1.53, "r²SCAN-D4": 1.48, "B2GP-PLYP-D3(BJ)": 1.73, "CCSD(T)": 1.64}, {"member": "e⁻ + SiH(NEt2) → Si(NEt2)⁻ + H", "note": "The singlet of Si(NEt2)⁻ lies too close to its triplet to be sure of its spin.", "ωB97M-V": 3.2, "PBE0-D3(BJ)": 2.81, "r²SCAN-D4": 2.77, "B2GP-PLYP-D3(BJ)": 3.06, "CCSD(T)": 3.08}], "agreement": {"margin": 0.05, "all methods": {"on_each_member's_sign": {"agree": 2, "disagree": 0}, "on_each_pair's_order": {"agree": 1, "disagree": 0}}, "PBE0-D3(BJ) against ωB97M-V": {"on_each_member's_sign": {"agree": 2, "disagree": 0}, "on_each_pair's_order": {"agree": 1, "disagree": 0}, "mean_difference": -0.34, "mean_absolute_difference_as_percent_of_the_mean_size": 13.5, "mean_absolute_difference_in_changes_between_members_as_percent_of_their_mean_size": 7.2}, "r²SCAN-D4 against ωB97M-V": {"on_each_member's_sign": {"agree": 2, "disagree": 0}, "on_each_pair's_order": {"agree": 1, "disagree": 0}, "mean_difference": -0.385, "mean_absolute_difference_as_percent_of_the_mean_size": 15.3, "mean_absolute_difference_in_changes_between_members_as_percent_of_their_mean_size": 6.5}, "B2GP-PLYP-D3(BJ) against ωB97M-V": {"on_each_member's_sign": {"agree": 2, "disagree": 0}, "on_each_pair's_order": {"agree": 1, "disagree": 0}, "mean_difference": -0.115, "mean_absolute_difference_as_percent_of_the_mean_size": 4.6, "mean_absolute_difference_in_changes_between_members_as_percent_of_their_mean_size": 3.6}, "CCSD(T) against ωB97M-V": {"on_each_member's_sign": {"agree": 2, "disagree": 0}, "on_each_pair's_order": {"agree": 1, "disagree": 0}, "mean_difference": -0.15, "mean_absolute_difference_as_percent_of_the_mean_size": 6.0, "mean_absolute_difference_in_changes_between_members_as_percent_of_their_mean_size": 4.3}}}]}